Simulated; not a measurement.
{"film": "amorphous In–Ga–Zn oxide (In:Ga:Zn = 1:1:4)", "defect": "one added H", "method": "Plane-wave PAW DFT in VASP 6.6.1, with the potentials In_d, Ga_d_GW, Zn, O and H, at 450 eV, in a periodic amorphous cell of about 72 metal atoms, made self-consistent at the one k-point (¼, ¼, ¼). Each run begins with a rough one in PBEsol, which in a charged cell gives a BRMIX warning, as it starts from neutral atoms. Every run is a single point at a structure that r²SCAN relaxed in our DFT code, in a cell that a learned potential had quenched. A defect's structure is a minimum from a search about one site. It needn't be the lowest there, nor its charge the stable one. The cell has one defect for about 100 O, and a uniform background cancels any charge. Its O are matched to the perfect film's by the least movement, which also names any vacant site, and a distance from the defect is from the nearest of that site and its H. r²SCAN and LAK are meta-GGAs, and HSE06 is a screened hybrid. A quadrupole coupling, as NMR sees it, is C_Q = eQV_zz/h, where V_zz is the largest principal value in size of the electric field gradient at the nucleus, with the atoms at rest and no spin. η is that tensor's asymmetry, from 0 to 1, and near 1 the sign of C_Q means little. Q is 2.85783 for ²H, −25.58 for ¹⁷O, 772 for ¹¹⁵In, 107 for ⁷¹Ga and 122 for ⁶⁷Zn, in mb (Pyykkö, Mol. Phys. 116, 1328, 2018), the last good to 8%. The cores are frozen, so their polarisation is left out. The atoms described are any H, any hydroxyl's O, the nearest metal to any H on metal and, where electrons are trapped, the nearby metal or pair of metals whose spheres gain most s electrons in r²SCAN. Beside an H, those must also match the metals that hold the electrons in our DFT code. If that leaves no O or no metal, the most changed one is added, which is that within 4 Å whose 1s level the defect moves most, up or down. In, Ga and Zn count as bonded to O within 2.65, 2.35 and 2.5 Å, and to H within 2.45, 2.2 and 2.25, and H to O within 1.3.", "film's_making": "The film is modelled by 6 cubic, periodic and stoichiometric cells of 156 atoms, with no surface and no hydrogen of their own. A learned potential cooled each from a melt, at 10 K/ps from 1,900 to 700 K, at no pressure. 2 more of this film's cells were dropped for beginning to crystallise. r²SCAN relaxed the cells to zero pressure, though a cube keeps a shear stress of about 1 GPa, and aged them: it put a vacancy (neutral, and +2) or a proton at each O, or a hydride beside each metal atom, relaxed, undid that and relaxed again, and kept any form that was over 0.04 eV lower with no O–O or metal–metal bond. A wider search can still find lower ones. A sputtered or ALD film isn't made so, and its structure may differ.", "known_errors": "Against PySCF's r²SCAN with all electrons in 11 small molecules, the gradients at In, Ga and Zn were on average 10 to 12% too small with the usual potentials, and 2 to 4% with semicore ones, which free the next s and p shells. With either they were about 4% too small at O, and 3% too large at H. In four cells of amorphous InGaZnO₄, semicore potentials raised In's by 10%, Ga's by 9% and Zn's by 4%. No value here is corrected for that. In five defects' cells with the usual potentials, a cutoff of 600 eV or four k-points moved an element's in r²SCAN by under 1% on average. No larger cell was tried, and no second code has repeated a film.", "lab_check": "Against seven measured couplings of Zn, Ga and O in crystalline oxides and hydroxides, r²SCAN's median miss was 20%, which misses our bar of 15%, LAK's 20% and HSE06's 18%. r²SCAN's were 20 to 26% too small at three Ga, 43% at the one Zn, and up to 17% too large at three O. With semicore potentials, which we tried afterwards, its median miss was 18%. We found none at In or H, or in a film.", "series": "Quadrupole couplings: added H atoms in amorphous In–Ga–Zn oxide (In:Ga:Zn = 1:1:4)", "cell": {"name": "cell 4, site 133", "atoms_with_no_defect": "In12 Ga12 Zn48 O84", "side_Å": 12.52, "film's_density_g/cm³": 5.7}, "charge": "+1", "hydrogen_is": "a hydroxyl", "atoms_within_4_Å_of_the_defect_or_described_below,_by_their_numbers_in_this_cell,_xyz_in_Å": "H 156: 0.00 0.00 0.00; O 99: 0.65 -0.57 -0.51; O 139: -1.03 0.83 0.97; Zn 62: 2.33 0.05 0.44; Zn 67: -1.29 1.92 -0.62; Zn 33: -0.44 -2.33 -0.70; O 143: 1.61 1.81 0.93; Zn 54: 0.97 -0.41 -2.47; Zn 63: -2.43 -0.45 1.32; O 133: -2.12 -2.06 0.37; In 1: -0.05 1.37 2.74; O 74: -0.71 -1.34 -2.81; O 94: -1.91 1.37 -2.45; In 8: 1.99 2.56 -1.15; In 3: 1.12 -2.19 2.42; O 77: 2.80 -1.42 1.47; O 137: 1.20 1.52 -2.98; O 106: 0.30 -3.43 0.96; O 141: 0.02 3.48 -0.87; O 151: 0.81 -0.45 3.49; O 150: 3.42 0.90 -1.08; O 81: 1.02 -3.36 -1.69", "nuclei": [{"nucleus": "²H of atom 156", "is": "a hydroxyl's H", "neighbours_(and_how_many_O_each_metal_has)": "nearest O at 1.002 and 1.64 Å; its O has Zn at 2.00 Å (4 O), Zn at 2.03 Å (4 O), Zn at 2.08 Å (6 O)", "C_Q_MHz": {"r²SCAN": 0.189, "LAK": 0.186, "HSE06": 0.189}, "η": {"r²SCAN": 0.01, "LAK": 0.01, "HSE06": 0.01}}, {"nucleus": "¹⁷O of atom 99", "is": "a hydroxyl's O", "neighbours_(and_how_many_O_each_metal_has)": "Zn at 2.00 Å (4 O), Zn at 2.03 Å (4 O), Zn at 2.08 Å (6 O); H at 1.002 Å", "from_the_defect_Å": 1.0, "in_the_perfect_film": "Zn at 1.96 Å (4 O), Zn at 1.98 Å (4 O), Zn at 2.02 Å (4 O), Zn at 2.07 Å (5 O)", "moved_from_there_Å": 0.58, "in_the_perfect_film_in_r²SCAN": {"C_Q_MHz": 1.64, "η": 0.6}, "C_Q_MHz": {"r²SCAN": -4.52, "LAK": -4.79, "HSE06": -4.59}, "η": {"r²SCAN": 0.33, "LAK": 0.27, "HSE06": 0.35}}, {"nucleus": "⁶⁷Zn of atom 33", "is": "the most changed metal within 4 Å", "neighbours": "O at 2.02, 2.04, 2.08, 2.13, 2.35 and 2.36 Å; nearest metal Zn at 2.71 Å", "from_the_defect_Å": 2.47, "in_the_perfect_film": "O at 2.02, 2.03, 2.04 and 2.11 Å; nearest metal Zn at 2.86 Å", "moved_from_there_Å": 0.33, "in_the_perfect_film_in_r²SCAN": {"C_Q_MHz": 24.6, "η": 0.29}, "C_Q_MHz": {"r²SCAN": -16.7, "LAK": -17.3, "HSE06": -17.4}, "η": {"r²SCAN": 0.23, "LAK": 0.24, "HSE06": 0.23}}], "other_atoms_within_4_Å": {"columns": "the atom (and its neighbours), its distance from the defect in Å, C_Q in MHz in the perfect film in r²SCAN, the same here in r²SCAN, LAK and HSE06, and η here in r²SCAN", "rows": ["O 139 (InZn2, was InZn3) 1.64 -3.26 4.07 -3.89 4.23 0.98", "Zn 62 (4 O) 2.37 -23.7 -27.4 -27.7 -28.9 0.09", "Zn 67 (4 O, was 5 O) 2.40 27.9 -14.7 -14.9 -15.4 0.79", "O 143 (In2GaZn) 2.59 2.84 -2.33 -2.22 -2.46 0.87", "Zn 54 (4 O) 2.69 19.9 15.1 15.4 15.3 0.86", "Zn 63 (4 O) 2.80 -21.4 22.7 23.2 23.1 0.51", "O 133 (Zn4) 2.98 2.08 1.64 1.47 1.71 0.60", "In 1 (6 O) 3.07 -251 280 278 295 0.64", "O 74 (GaZn3, was GaZn2) 3.20 3.78 -3.40 -3.19 -3.57 0.84", "O 94 (GaZn3) 3.40 -3.62 -3.94 -3.77 -4.06 0.18", "In 8 (6 O) 3.44 236 153 153 161 0.33", "In 3 (5 O) 3.45 209 -169 -169 -180 0.91", "O 77 (InZn2) 3.47 4.73 3.79 3.39 4.05 0.70", "O 137 (InZn3) 3.55 -2.14 -2.05 -1.96 -2.16 0.19", "O 106 (InZn3) 3.58 -2.27 3.02 2.84 3.14 0.76", "O 141 (In3Zn) 3.59 1.43 -1.29 -1.23 1.30 0.91", "O 151 (In2Zn) 3.61 4.57 4.64 4.33 4.85 0.11", "O 150 (InZn3) 3.70 -2.10 1.83 1.64 1.94 0.89", "O 81 (Zn4) 3.90 2.06 2.83 2.57 2.98 0.68"]}, "run_times": ["r²SCAN ground state, with core levels and field gradients, in VASP, 2 runs (156 to 157 atoms): 489 to 666 s each on 16 vCPUs (AMD EPYC, Intel Xeon).", "LAK ground state, with core levels and field gradients, in VASP (157 atoms): 726 s on 16 vCPUs (AMD EPYC).", "HSE06 ground state, with core levels and field gradients, in VASP (157 atoms): 3,189 s on 16 vCPUs (AMD EPYC)."]}